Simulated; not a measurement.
{"formula": "BiRu2O6", "space_group": "P-31m", "property": "band gap and magnetic moments under pressure", "method": {"name": "r²SCAN, from cells of slightly less and more volume with the shape and atoms relaxed, at 0 K", "program": "dft", "known_error": "In our tests of r²SCAN on nine mostly stiff crystals without moments, the gap's dE/d ln V was on average 1.0 eV from the measured one and its dE/dP 7 meV per GPa, though a soft crystal's error per GPa can be many times that, and those tests say nothing of a magnet's slopes."}, "notes": ["The remaining notes are on the crystal's structure and ground state.", "The ground state's two gaps alone don't show whether spin–orbit coupling has inverted the bands.", "The magnetic orders were compared without spin–orbit coupling, which is strong on Ru, and can change which is lowest.", "r²SCAN can choose the wrong magnetic order, or give one to a crystal that really has none."], "caution": "Some of these results are doubtful; see the notes after them.", "structure": {"cell": {"a": 5.198, "c": 4.924}, "sites": [["Bi", "1a", 0, 0, 0], ["Ru", "2d", "1/3", "2/3", 0.5], ["O", "6k", 0.3643, 0, 0.2838]], "relaxed_in": "r²SCAN", "starting_structure": "a calculated one from the Alexandria database"}, "values": {"gap_slope_with_pressure_meV_per_GPa": -3.4, "gap_slope_with_log_volume_eV": 0.48, "least_direct_gap_slope_with_log_volume_eV": 1.35, "log_moment_slope_with_log_volume": 0.33, "hydrostatic_bulk_modulus_GPa": 140}, "ground_state": {"method": "r²SCAN", "program": "dft", "energy_above_hull_meV_per_atom": 28, "band_gap_eV": 0.2, "band_gap_with_spin_orbit_eV": 0.12, "magnetic_order": "antiferromagnetic"}, "notes_on_the_results": {"notes": ["With 1% less and more volume (steps of 0.01 in ln V), and the shape and atoms relaxed, in the same magnetic order, the pressure changes by +1.43 and −1.38 GPa, which is a bulk modulus of 140 GPa. Each 1% of volume changes a by 0.18% and c by 0.63%.", "The r²SCAN gap changes by −5 meV when squeezed and by +5 meV when stretched, so dE/d ln V is 0.48 eV and dE/dP is −3.4 meV per GPa.", "The least direct gap changes by −14 meV when squeezed and by +13 meV when stretched, so its dE/d ln V is 1.35 eV and its dE/dP is −9.6 meV per GPa.", "The integral of the spin density's size, which is 0.53 μB per atom, changes by −0.34% when squeezed and by +0.32% when stretched, so d ln m/d ln V is 0.33.", "A slope of under 1 eV in the volume is within the method's error, so even its sign is unsure.", "Spin–orbit coupling may invert the bands, and these values, which leave it out, could then be far off.", "The remaining notes are on the crystal's structure and ground state.", "Without a U, the gap in r²SCAN of a compound with moments on an open d shell can be several times too narrow."]}, "run_times": {"this_property": ["r²SCAN relaxation in a fixed cell, 5 runs (18 atoms, 196 k-points, spin-polarised): from 13 s (1 step) to 20 s (3 steps) on 16 vCPUs (AMD EPYC), summing to 85 s.", "r²SCAN single point with band energies, 3 runs (18 atoms, 196 k-points, bands at 74 k-points, spin-polarised): 15 to 16 s each on 16 vCPUs (AMD EPYC), summing to 47 s.", "Together these used 35 vCPU-minutes."]}}